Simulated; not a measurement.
{"property": "adsorption energy", "adsorbate": "SiMe3(NMe2)", "adsorbate_name": "(dimethylamino)trimethylsilane", "adsorbate_formula": "C5H15NSi", "surface": "bare monoclinic ZrO₂(-111)", "series": ["Adsorption of trimethylsilyl compounds, Me3SiX, on bare monoclinic ZrO₂(-111), changing the group X", "Adsorption of SiMe3(NMe2) on bare oxides, changing the oxide", "Adsorption of SiMe3(NMe2) on monoclinic ZrO₂(-111), changing how the surface is ended"], "definition": "The energy of the slab with one adsorbate, less those of the relaxed clean slab and the free adsorbate, so that a negative one means binding. It has no zero-point, thermal or spin–orbit term.", "method": "Plane-wave PAW DFT, with a dipole correction and Gaussian smearing of 0.01 eV, extrapolated to none. r²SCAN+rVV10 relaxed the slabs at a cutoff of 570 eV with the Γ point. rev-vdW-DF2, RPBE-D3, HSE06-D3 and ωB97M-V are self-consistent single points on those structures, at 510 eV (570 for ωB97M-V). D3 is the dftd3 library's, with zero damping for RPBE and Becke–Johnson damping for HSE06. The free adsorbate is in a box, at Γ, relaxed from a conformer that the learned potential OrbMol chose. The DFT code's cutoffs are the middle of a smooth edge, and its single points have its search for lower electronic states. The slab's runs have no spin, and that with the adsorbate was tested for a magnetic state.", "slab": "The slab was cut from the bulk crystal, with 3 trilayers, of which the lowest is held. Its back is bare and relaxed. Its cell has 72 O and 36 Zr, and one adsorbate on one side, which is 0.75 per nm².", "search": "The learned potential PET-MAD with D3 and another learned potential proposed poses from 240 starts and 48 further moves. DFT took a few steps in 10 trials, and went on to relax 5. The search was for the whole molecule, and didn't look for its reactions, whose products may lie much lower. Starts were put in contact, so a barrier may lie between the gas and a structure here.", "known_errors": "Against 25 measured energies of small molecules on bare MgO, TiO₂ and ZnO, r²SCAN+rVV10 passed our check. It missed them by 0.12 eV on average (20% of their mean), always binding too strongly, and changes between like cases by 0.08 eV (23%). The other methods' errors in the energies were 9% in rev-vdW-DF2, 17% in RPBE-D3, 24% in HSE06-D3 and 19% in ωB97M-V. None of those adsorbates had Si, so this case counts as unchecked. In 76 adsorptions of molecules on silicon and, less often, its oxide and nitride, mostly weak ones, the mean differences from our values corrected to CCSD(T) were 8% (0.05 eV) for r²SCAN+rVV10, 10% for rev-vdW-DF2, 12% for ωB97M-V, 15% for RPBE-D3 and 17% for HSE06-D3. In 70 random cases, two searches that were at least as thorough as this one differed by over 0.05 eV in five (by up to 1.2 eV, or about 50%), and in a sixth only one of them found a minimum with the molecule whole. So a lower structure is missed in a few per cent or more. In 25 cases, 1.3 to 2 times the area moved the energy by 0.02 eV on average (1%), and 0.19 at most. In 27 cases on nine crystalline faces, a slab half as thick again moved it by 0.01 eV on average (1%) and 0.08 at most, but on rutile TiO₂(110) the thickness moved it by up to 0.3 eV (12%).", "adsorption_energy_eV": {"r²SCAN+rVV10": -1.34, "rev-vdW-DF2": -1.12, "RPBE-D3": -1.17, "HSE06-D3": -1.48, "ωB97M-V": -1.46}, "agreement": "The 5 functionals agree on the sign. They span 0.36 eV, or 27% of r²SCAN+rVV10's value.", "log10_of_the_desorption_rate_per_s": {"about": "Only an estimate, which takes the binding energy for the barrier. Its prefactor of 1e16 per second is assumed, and could be off by two or three powers of ten. Each 0.1 eV of error in the energy is about another, and r²SCAN+rVV10 mostly binds too strongly, so the true rate is probably higher, and may lie outside the range. A reaction may come first.", "150 °C": {"r²SCAN+rVV10": 0, "range_over_the_functionals": [-2, 3]}, "300 °C": {"r²SCAN+rVV10": 4, "range_over_the_functionals": [3, 6]}}, "in_r²SCAN+rVV10": {"geometry": {"about": "A bond here is a distance within 0.4 Å of the sum of two covalent radii, or 0.3 Å with H.", "binding": "Its N is bonded to 1 Zr of the surface.", "bonds_to_the_surface": {"adsorbate N (which had bonds to 2 C and 1 Si) to surface Zr (which had bonds to 6 O)": {"ang": [2.56], "bond_index_ICOBI": [0.28]}}, "height_of_its_lowest_N_over_the_outermost_O_ang": 1.74, "its_most_changed_bonds_free_and_adsorbed_ang": {"Si–N": [[1.735, 1.81]], "C–N": [[1.449, 1.486], [1.449, 1.479]], "Si–C": [[1.869, 1.859], [1.869, 1.875], [1.877, 1.874]]}, "angles_free_and_adsorbed_deg": {"at its bonded N": [[111.6, 120.0, 120.1], [107.8, 108.5, 110.8]]}, "largest_move_in_the_slab_but_for_H_ang": {"Zr": 0.13}, "shortest_distance_to_its_periodic_images_ang": 6.98}, "parts_of_the_energy_eV": {"straining_the_slab": 0.18, "straining_the_adsorbate": 0.26, "joining_the_two_in_those_shapes": -1.78}, "rVV10's_term_within_the_whole_eV": -0.56, "bader_charges_e": {"net_on_the_adsorbate's_atoms": 0.06, "at_its_closest_bonds_before_and_after": {"adsorbate N (which had bonds to 2 C and 1 Si)": [-1.51, -1.46], "surface Zr (which had bonds to 6 O)": [2.65, 2.66]}}, "dipole_of_the_free_adsorbate_debye": 0.21, "shift_of_the_vacuum_level_on_adsorption_eV": -0.8, "other_relaxed_structures": [{"binding": "Its H is near enough to the surface's Zr for a long or partial bond.", "closest_bonds": ["adsorbate H (which had bonds to 1 C) to surface Zr (which had bonds to 6 O), 2.46 Å"], "energy_from_the_same_zero_eV": -0.8}], "structure": {"about": "In Å, from the slab's nearest atom, with z along the outward normal.", "cell_ang": [[11.97, 0.0, 0.0], [-4.981, 11.115, 0.0], [0.0, 0.0, 30.0]], "adsorbate": ["Si -1.14 2.29 2.61", "C 0.66 1.82 2.56", "H 0.94 1.45 1.57", "H 1.28 2.68 2.81", "H 0.89 1.03 3.28", "C -1.36 4.02 1.91", "H -1.17 4.75 2.71", "H -2.37 4.21 1.55", "H -0.61 4.23 1.15", "C -1.74 2.37 4.38", "H -2.75 2.79 4.46", "H -1.08 3.03 4.94", "H -1.74 1.40 4.89", "C -1.79 -0.29 2.31", "N -2.11 1.04 1.73", "C -3.55 1.28 1.92", "H -0.74 -0.53 2.11", "H -2.41 -1.04 1.82", "H -1.99 -0.32 3.39", "H -3.84 2.28 1.60", "H -3.86 1.12 2.96", "H -4.12 0.55 1.32"], "nearest_atoms_of_the_slab": ["O 0.00 0.00 0.00", "O -2.84 -1.05 -0.53", "O -2.78 2.81 -0.51", "Zr -1.57 4.35 -1.16", "Zr -1.62 0.89 -0.77", "O 0.47 4.90 -1.14", "O -0.31 2.56 -0.89", "O -5.72 3.69 0.00", "O -2.18 6.41 -0.54", "Zr -4.70 -0.62 -1.44", "O -5.86 1.19 -1.14", "Zr -4.64 2.86 -1.47", "Zr 1.61 3.09 -1.43", "O 3.47 2.69 -0.52", "O -3.49 0.96 -2.13", "O 0.58 7.40 0.00", "Zr -2.23 -3.09 -1.16", "O 2.90 -0.93 -0.45", "O 2.04 1.08 -1.96", "O -6.63 -1.14 -0.92", "O -3.61 4.80 -1.96", "Zr 1.00 -0.84 -1.46", "O -0.20 -2.52 -1.10"]}}, "orbital_levels_from_the_vacuum_eV": {"about": "A thin slab's edges differ from a thick crystal's, and may be those of either face. An empty level within 1.2 eV of the vacuum is left out.", "r²SCAN+rVV10": {"clean_slab_over_the_whole_zone": {"highest_filled": -6.85, "lowest_empty": -2.74}, "free_adsorbate": {"highest_filled": -4.97}, "with_the_adsorbate_on_the_mesh": {"highest_filled": -6.08, "lowest_empty": -1.92, "shares_of_those_on_the_adsorbate": [0.0, 0.0]}}, "HSE06": {"clean_slab_over_the_whole_zone": {"highest_filled": -7.54, "lowest_empty": -2.34}, "free_adsorbate": {"highest_filled": -5.67}, "with_the_adsorbate_on_the_mesh": {"highest_filled": -6.79, "lowest_empty": -1.54, "shares_of_those_on_the_adsorbate": [0.0, 0.0]}}}, "runs_below": "They are those on the slab with its adsorbate, and any that ran out of memory. The references' had like inputs, and are left out with their warnings. The first steps were stopped after six on purpose, which the DFT code can call a failure.", "run_times": ["relaxations with a learned potential, and not DFT (130 atoms): 38 s on one shared H100.", "search for poses with the learned potential PET-MAD-S 1.6.0 and D3 (130 atoms): 1,675 s on 16 vCPUs (AMD EPYC).", "r²SCAN+rVV10 first steps from several poses in the DFT code, 3 runs (130 atoms): 245 to 560 s each on 8 vCPUs (AMD EPYC).", "r²SCAN+rVV10 relaxation, 4 runs (130 atoms): 50 to 367 s each on 8 vCPUs (AMD EPYC).", "r²SCAN+rVV10 single point, 3 runs (130 atoms): 212 to 351 s each on 8 vCPUs (AMD EPYC).", "rev-vdW-DF2 and RPBE single points (130 atoms): 74 s on 8 vCPUs (AMD EPYC).", "HSE06 single point (130 atoms): 14 s on one H200.", "ωB97M-V single point (130 atoms): 38 s on one H200."]}